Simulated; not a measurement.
{"formula": "VFe4Sn", "space_group": "F-43m", "property": "plasma frequency and Fermi velocity", "method": {"name": "r²SCAN", "program": "The DFT code and BoltzTraP2 26.3.1", "known_error": "In our tests on 28 metals, its plasma frequencies missed the measured ones by 13% in the median and were mostly too high, most of all in the magnets Fe and FeSn, at 1.7 and 2.6 times the measured."}, "notes": ["BoltzTraP2 interpolated the bands from 220 irreducible k-points. The sums over the Fermi surface are at 300 K, without spin–orbit coupling. The plasma frequency is Drude's, unscreened. All electrons are taken to have one mean free path λ, which isn't calculated. Correlations that make electrons heavier are left out.", "These are the figures of the magnetic order that is given, and can change much with that order.", "The remaining notes are on the crystal's structure and ground state.", "r²SCAN puts the magnetic metals Cr, Fe and Co too low in energy beside many of their compounds, so one that has been made can seem unstable, most of all where that element is among its competing phases. r²SCAN puts grey tin, the reference for Sn, about 0.1 eV per atom too far below white tin, the metal (against the real difference in Mehl et al., arXiv:2010.07168). So a metal's formation energy can be about 0.1 eV too high for each Sn atom, as our fit to measured intermetallics also finds, with a wide scatter. That changes its energy above the hull only where elemental Sn is a competing phase.", "r²SCAN can give a metal moments that are too large, or that the real one lacks, and can choose the wrong order."], "structure": {"cell": {"a": 6.936}, "sites": [["V", "4a", 0, 0, 0], ["Fe", "16e", 0.6249, 0.6249, 0.6249], ["Sn", "4c", 0.25, 0.25, 0.25]], "relaxed_in": "r²SCAN", "starting_structure": "a calculated one from the Alexandria database"}, "values": {"plasma_frequency_eV": 2.27, "rms_fermi_velocity_1e5_m_per_s": 2.27, "resistivity_times_mean_free_path_1e-16_ohm_m2": 24.4, "spin_polarisation_of_current_percent": 25}, "ground_state": {"method": "r²SCAN", "program": "dft", "energy_above_hull_meV_per_atom": 90, "magnetic_order": "ferrimagnetic"}, "notes_on_the_results": {"notes": ["The mean plasma frequency is 1.80 eV for the majority spin and 1.39 eV for the minority spin, which add in squares. In these sums the two spins have 0.32 and 0.21 states per eV and atom, with root-mean-square velocities of 2.32 and 2.20 × 10⁵ m/s. With one relaxation time, the current's spin polarisation is 25%, in favour of the majority spin."]}, "run_times": {"this_property": ["r²SCAN single point with band energies, 2 runs (6 atoms, 1,024 k-points, spin-polarised): 35 s (bands at 45 k-points) and 50 s (bands at 104 k-points) on 4 vCPUs (Intel Xeon).", "r²SCAN single point with band energies, 3 runs (6 atoms, 1,024 k-points, spin-polarised): from 13 s to 34 s (both of those: bands at 320 k-points) on 16 vCPUs, summing to 61 s.", "BoltzTraP2, band interpolation and Boltzmann transport, 3 runs (6 atoms, 8 bands): from 6 s (45 irreducible k-points) to 7 s (220 irreducible k-points) on 4 vCPUs (AMD EPYC), summing to 20 s.", "Together these used 23 vCPU-minutes."]}}